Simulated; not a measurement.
{"formula": "FeGeMoO6", "space_group": "P4_2nm", "property": "phonon spectrum", "method": {"name": "harmonic phonons by finite displacements in r²SCAN+U", "program": "The DFT code for the forces and phonopy 4.13 for the interpolation, with our own scripts for the force constants and sums", "known_error": "In our tests of r²SCAN on magnetic insulators, mostly with a U, the highest optical frequency at Γ, without any longitudinal shift, was typically 1% from the measured one and at worst 35% (17 crystals), and the entropy, which lacks the spins' part, up to 22% too low (4)."}, "notes": ["The force constants are from frozen waves at 6 distinct wavevectors, on a superlattice that is at least 9 Å across.", "The LO–TO splitting is from Born charges and ε∞ found by perturbation theory with PBEsol+U, on the crystal as relaxed in PBEsol+U, with a U of 3.5 eV on Fe and 4.38 eV on Mo, so the longitudinal modes and the highest frequency are less sure than the rest.", "On a superlattice under 10 Å across the displacements may be off by 5% or more, since it has few of the long waves on which they rest.", "The sums over the modes are given whether or not the crystal survives to each temperature, and leave out anharmonicity, thermal expansion and the spins' part.", "An instability between the calculated wavevectors could be missed, as could a weak one to a uniform strain.", "The Debye temperature is that of a Debye spectrum with the same mean frequency, and can lie far from the usual one, which rests on the sound waves.", "The dispersion's lines are in the reciprocal axes of the conventional cell, and run from Γ up to the wave that doubles the primitive cell. A point with * is interpolated, which is least sure for the lowest branches, and can make a real mode imaginary. At ζ = 0 the longitudinal modes have their shift for that direction. On a superlattice under 10 Å across, a low mode with * can be off by half or more, as one was in our test of HfVGe.", "The remaining notes are on the crystal's structure and ground state.", "The gap in r²SCAN+U may be too narrow, but a U on Mo or W can also open a gap in a crystal that is really a metal.", "r²SCAN+U can choose the wrong magnetic order, or give one to a crystal that really has none."], "values": {"has_imaginary_modes": false, "highest_frequency_cm-1": 820, "optical_frequencies_at_gamma_cm-1": [117, 117, 143, 143, 153, 169, 218, 224, 224, 268, 268, 278, 280, 280, 282, 283, 289, 319, 319, 320, 320, 335, 346, 346, 371, 387, 422, 444, 444, 452, 473, 473, 485, 485, 501, 519, 526, 526, 558, 564, 593, 593, 624, 630, 633, 633, 660, 719, 720, 789, 820], "frequencies_at_zone_boundary_cm-1": {"Z": [77, 77, 79, 79, 155, 155, 165, 165, 178, 178, 216, 216, 228, 228, 235, 235, 308, 308, 320, 320, 325, 325, 330, 330, 345, 345, 345, 345, 441, 441, 441, 441, 472, 472, 482, 482, 507, 507, 531, 531, 561, 561, 591, 591, 622, 622, 633, 633, 673, 673, 727, 727, 807, 807], "M": [88, 88, 127, 127, 138, 138, 149, 149, 211, 211, 239, 239, 268, 268, 292, 292, 296, 296, 311, 311, 320, 320, 324, 324, 341, 341, 355, 355, 405, 405, 427, 427, 429, 429, 471, 471, 487, 487, 510, 510, 524, 524, 537, 537, 614, 614, 627, 627, 715, 715, 755, 755, 799, 799], "A": [92, 92, 117, 117, 155, 155, 192, 200, 221, 228, 233, 233, 251, 251, 252, 252, 274, 274, 287, 298, 319, 324, 332, 342, 346, 355, 385, 385, 407, 407, 424, 428, 428, 441, 472, 472, 478, 479, 495, 503, 503, 541, 552, 552, 611, 611, 627, 627, 706, 715, 756, 760, 797, 798], "X": [131, 131, 151, 151, 172, 172, 183, 183, 197, 197, 198, 198, 246, 246, 266, 266, 284, 284, 297, 297, 312, 312, 336, 336, 348, 348, 361, 361, 402, 402, 422, 422, 453, 453, 487, 487, 503, 503, 515, 515, 544, 544, 587, 587, 625, 625, 653, 653, 695, 695, 750, 750, 803, 803], "R": [136, 136, 154, 154, 162, 162, 188, 188, 193, 193, 214, 214, 250, 250, 265, 265, 286, 286, 292, 292, 301, 301, 313, 313, 349, 349, 385, 385, 400, 400, 418, 418, 458, 458, 480, 480, 503, 503, 513, 513, 540, 540, 604, 604, 616, 616, 669, 669, 672, 672, 772, 772, 786, 786]}, "dispersion_cm-1": {"(ζ, 0, 0)": {"ζ = 0": [0, 0, 0, 117, 124, 143, 144, 153, 169, 218, 224, 260, 268, 276, 278, 280, 282, 283, 289, 303, 319, 319, 320, 335, 343, 346, 371, 387, 400, 422, 444, 448, 452, 473, 476, 485, 497, 501, 519, 526, 554, 558, 564, 593, 622, 624, 630, 633, 660, 719, 720, 761, 789, 820], "ζ = 1/4*": [79, 104, 131, 133, 139, 143, 157, 160, 184, 219, 223, 228, 233, 252, 265, 278, 292, 299, 299, 310, 318, 321, 328, 333, 335, 349, 352, 387, 402, 414, 424, 442, 452, 461, 476, 488, 489, 510, 514, 531, 542, 547, 574, 597, 613, 629, 630, 666, 676, 710, 716, 778, 782, 816], "ζ = 1/2": [131, 131, 151, 151, 172, 172, 183, 183, 197, 197, 198, 198, 246, 246, 266, 266, 284, 284, 297, 297, 312, 312, 336, 336, 348, 348, 361, 361, 402, 402, 422, 422, 453, 453, 487, 487, 503, 503, 515, 515, 544, 544, 587, 587, 625, 625, 653, 653, 695, 695, 750, 750, 803, 803]}, "(ζ, ζ, 0)": {"ζ = 0": [0, 0, 0, 117, 124, 143, 144, 153, 169, 218, 224, 260, 268, 276, 278, 280, 282, 283, 289, 303, 319, 319, 320, 335, 343, 346, 371, 387, 400, 422, 444, 448, 452, 473, 476, 485, 497, 501, 519, 526, 554, 558, 564, 593, 622, 624, 630, 633, 660, 719, 720, 761, 789, 820], "ζ = 1/4*": [83, 102, 126, 142, 149, 154, 176, 179, 199, 207, 210, 227, 244, 247, 271, 281, 290, 296, 301, 303, 314, 320, 321, 338, 341, 352, 357, 385, 386, 407, 429, 432, 450, 461, 465, 478, 496, 501, 510, 529, 532, 548, 566, 591, 605, 614, 628, 656, 688, 718, 729, 767, 788, 820], "ζ = 1/2": [88, 88, 127, 127, 138, 138, 149, 149, 211, 211, 239, 239, 268, 268, 292, 292, 296, 296, 311, 311, 320, 320, 324, 324, 341, 341, 355, 355, 405, 405, 427, 427, 429, 429, 471, 471, 487, 487, 510, 510, 524, 524, 537, 537, 614, 614, 627, 627, 715, 715, 755, 755, 799, 799]}, "(0, 0, ζ)": {"ζ = 0": [0, 0, 0, 117, 117, 143, 143, 153, 169, 218, 224, 224, 268, 268, 278, 280, 280, 282, 289, 296, 319, 319, 320, 320, 336, 346, 346, 371, 422, 444, 444, 452, 473, 473, 485, 485, 501, 511, 526, 526, 557, 564, 593, 593, 618, 630, 633, 633, 660, 665, 719, 734, 789, 820], "ζ = 1/4*": [42, 42, 80, 104, 104, 154, 154, 160, 183, 203, 222, 222, 229, 245, 245, 270, 299, 301, 301, 316, 316, 324, 324, 324, 345, 345, 346, 358, 429, 442, 442, 449, 473, 473, 483, 483, 503, 510, 529, 529, 558, 563, 592, 592, 619, 626, 633, 633, 666, 670, 723, 731, 796, 816], "ζ = 1/2": [77, 77, 79, 79, 155, 155, 165, 165, 178, 178, 216, 216, 228, 228, 235, 235, 308, 308, 320, 320, 325, 325, 330, 330, 345, 345, 345, 345, 441, 441, 441, 441, 472, 472, 482, 482, 507, 507, 531, 531, 561, 561, 591, 591, 622, 622, 633, 633, 673, 673, 727, 727, 807, 807]}}, "density_of_states": {"bin_width_cm-1": 50, "percent_of_modes": [0, 1, 6, 9, 9, 9, 14, 5, 7, 9, 9, 3, 7, 3, 3, 4, 2]}, "mean_frequency_cm-1": 402, "mean_frequency_by_element_cm-1": {"Fe": 243, "Ge": 265, "Mo": 256, "O": 476}, "debye_temperature_of_the_mean_frequency_K": 771, "widest_gap_cm-1": 0, "zero_point_energy_meV_per_atom": 74.8, "vibrational_free_energy_meV_per_atom": {"50 K": 75, "100 K": 74, "200 K": 68, "298 K": 55, "600 K": -19, "1000 K": -171}, "vibrational_entropy_J_per_K_mol_atoms": {"50 K": 0.5, "100 K": 2.7, "200 K": 9.3, "298 K": 15.7, "600 K": 30.2, "1000 K": 42.3}, "isochoric_heat_capacity_J_per_K_mol_atoms": {"50 K": 1.4, "100 K": 5.8, "200 K": 13.6, "298 K": 18.1, "600 K": 22.8, "1000 K": 24.1}, "isochoric_specific_heat_at_298_K_J_per_g_K": 0.508, "mean_on_site_force_constant_N_per_m": {"Fe": 234, "Ge": 367, "Mo": 487, "O": 242}, "rms_displacement_along_one_axis_at_298_K_Å": {"Fe": 0.063, "Ge": 0.055, "Mo": 0.052, "O": 0.068}, "rms_displacement_along_one_axis_at_0_K_Å": {"Fe": 0.039, "Ge": 0.033, "Mo": 0.03, "O": 0.052}, "rms_displacement_by_axis_at_298_K_Å": {"Fe": {"c": 0.06, "perpendicular to c": 0.065}, "Ge": {"c": 0.052, "perpendicular to c": 0.057}, "Mo": {"c": 0.049, "perpendicular to c": 0.054}, "O": {"c": 0.062, "perpendicular to c": 0.07}}}, "structure": {"cell": {"a": 4.528, "c": 9.044}, "sites": [["Fe", "2a", 0, 0, 0], ["Ge", "2a", 0, 0, 0.3373], ["Mo", "2a", 0, 0, 0.6698], ["O", "4c", 0.1897, 0.1897, 0.4991], ["O", "4c", 0.1987, 0.1987, 0.1801], ["O", "4c", 0.2066, 0.2066, 0.836]], "relaxed_in": "r²SCAN+U (U = 2.5 eV on Fe and 2.7 eV on Mo)", "starting_structure": "a calculated one from the Alexandria database"}, "ground_state": {"method": "r²SCAN+U", "program": "dft", "energy_above_hull_meV_per_atom": 13, "magnetic_order": "antiferromagnetic"}, "notes_on_the_results": {"notes": ["The optical frequencies at Γ are without the shift of the longitudinal modes, which takes none above the highest.", "The zone's boundary is listed only where a wave doubles the cell. The softest mode there has 34% of its kinetic energy on Mo, 25% on Ge, 23% on Fe and 17% on O, and moves the atoms mostly perpendicular to c.", "The spectrum has no gap wider than 6 cm⁻¹.", "The forces are those of its calculated antiferromagnetic order at 0 K."]}, "run_times": {"this_property": ["r²SCAN+U single point, 75 runs (spin-polarised): from 20 s (36 atoms, 64 k-points) to 3.3 min (72 atoms, 32 k-points) on 16 vCPUs (AMD EPYC), summing to 86 min.", "PBEsol+U single point, 2 runs (36 atoms, 32 k-points, spin-polarised): 24 to 28 s each on 4 vCPUs (AMD EPYC).", "PBEsol+U single point (36 atoms, 100 k-points, spin-polarised): 17 s on 16 vCPUs (AMD EPYC).", "PBEsol+U search for the lowest filling of the orbitals (36 atoms, 9 k-points, spin-polarised, light settings): 98 s on 4 vCPUs (AMD EPYC).", "PBEsol+U relaxation (36 atoms, 32 k-points, spin-polarised, 6 steps): 21 s on 16 vCPUs (AMD EPYC).", "PBEsol+U single point with band energies, 3 runs (36 atoms, 100 k-points, spin-polarised): from 37 s (bands at 14 k-points) to 46 s (bands at 29 k-points) on 16 vCPUs (AMD EPYC), summing to 2.1 min.", "PBEsol+U DFPT permittivity and Born charges with their ground state (36 atoms, 36 k-points, further k-points of its own for the field's response, spin-polarised): 47 s on 16 vCPUs (AMD EPYC).", "phonopy, phonon spectrum and thermal properties from given force constants (18 atoms): 3 s on 4 vCPUs (AMD EPYC).", "phonopy, phonon density of states from given force constants (18 atoms): 2 s on 4 vCPUs (AMD EPYC).", "phonopy, phonon dispersion from given force constants (18 atoms): 2 s on 4 vCPUs (AMD EPYC).", "Together these used 24 vCPU-hours."]}}